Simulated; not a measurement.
{"material": "amorphous Si₈₄Ba₆B₅La₅ oxynitride with 22% N", "nominal_atomic_percent": {"B": 1.85, "Ba": 2.22, "La": 1.85, "N": 13.86, "O": 49.14, "Si": 31.08}, "how_its_cells_were_made": "The learned potential PET-MAD-S 1.6 cooled 6 melts of about 99 atoms (starting temperature 4300 to 4500 K) at 120 K/ps, with its pressure corrected to DFT's, to 45% of their starting temperature, and then to 300 K in a few ps. VASP, in r²SCAN+rVV10 without spin, then relaxed each glass's atoms and volume at 0 K. Springs kept the hot anions from pairing. So fast a quench leaves more disorder than a real glass has, and the composition may really crystallise or unmix.", "cell": "Number 3 of 6. One cell's values scatter about the glass's.", "atoms_in_the_cell": {"B": 2, "Ba": 2, "La": 2, "N": 14, "O": 49, "Si": 31}, "structure": {"method": "A learned potential's quench, last relaxed in r²SCAN+rVV10 by our DFT code.", "cubic_cell_side_angstrom": 11.204, "positions_angstrom": {"B": [[8.03, 8.0, 10.65], [2.18, 8.48, 8.86]], "Ba": [[3.05, 8.72, 3.38], [5.04, 1.83, 3.87]], "La": [[8.07, 2.48, 9.6], [2.21, 5.99, 10.95]], "N": [[1.67, 6.3, 2.17], [4.74, 8.1, 1.52], [5.73, 3.33, 10.3], [2.21, 2.31, 7.71], [1.15, 0.09, 7.63], [8.25, 7.77, 9.25], [0.52, 4.96, 3.95], [6.52, 7.88, 10.84], [0.44, 4.05, 1.27], [1.83, 7.14, 8.65], [9.79, 6.3, 2.12], [3.54, 8.93, 8.57], [10.03, 2.1, 10.97], [5.06, 10.29, 10.61]], "O": [[3.38, 0.48, 9.32], [8.66, 7.91, 6.59], [8.87, 8.27, 0.44], [5.33, 10.81, 7.89], [0.13, 7.1, 0.07], [5.98, 0.16, 5.32], [6.98, 6.33, 1.68], [9.61, 5.94, 5.16], [7.9, 4.62, 3.28], [7.27, 5.82, 6.39], [8.9, 2.05, 7.54], [6.03, 5.87, 9.13], [0.67, 10.74, 3.33], [2.89, 4.43, 6.43], [5.01, 1.47, 0.93], [1.22, 1.35, 10.25], [1.65, 1.75, 2.26], [3.7, 4.47, 8.89], [11.17, 11.04, 0.82], [10.13, 2.36, 2.59], [10.7, 8.83, 2.11], [3.22, 6.1, 4.46], [1.17, 4.66, 8.63], [6.36, 10.37, 1.42], [9.31, 11.08, 2.76], [4.43, 9.22, 6.0], [1.31, 9.41, 9.44], [7.76, 7.15, 4.05], [3.22, 0.04, 3.46], [1.46, 1.42, 4.99], [7.61, 2.02, 2.79], [5.97, 8.17, 7.9], [4.61, 5.72, 0.29], [3.23, 3.36, 0.64], [10.31, 6.48, 8.27], [10.29, 3.62, 5.95], [5.23, 4.61, 5.37], [7.57, 3.3, 5.64], [8.61, 3.77, 0.98], [5.89, 3.66, 1.78], [10.43, 11.02, 9.53], [6.08, 3.81, 7.73], [9.2, 1.45, 4.89], [10.45, 9.1, 7.84], [7.23, 0.81, 10.7], [2.79, 3.91, 3.05], [0.68, 5.83, 6.4], [4.18, 6.72, 6.77], [3.52, 0.49, 6.2]], "Si": [[9.45, 7.84, 8.01], [6.58, 7.37, 9.13], [6.58, 4.37, 6.29], [0.2, 10.19, 8.53], [0.12, 5.5, 2.32], [8.3, 6.75, 5.54], [2.0, 3.23, 1.75], [10.71, 10.43, 2.23], [1.97, 1.07, 8.87], [5.96, 0.3, 0.27], [2.48, 3.94, 7.92], [4.93, 3.08, 0.52], [2.02, 1.06, 6.48], [2.14, 5.35, 3.49], [0.69, 6.14, 8.0], [5.58, 9.18, 0.58], [4.32, 10.41, 9.12], [10.16, 3.05, 1.1], [10.25, 7.64, 1.08], [1.79, 0.71, 3.52], [4.47, 8.22, 7.3], [8.16, 6.17, 2.78], [7.48, 3.54, 2.15], [9.02, 2.58, 6.06], [9.05, 1.38, 3.3], [10.89, 5.02, 5.4], [5.61, 6.79, 0.9], [3.91, 5.48, 5.79], [4.91, 10.82, 6.31], [5.34, 4.39, 9.1], [10.97, 0.78, 10.73]]}}, "density": {"method": "The volume that VASP's r²SCAN+rVV10 gave after the learned potential's quench.", "known_error": "It was 4% from the measured density (root mean square) in 45 oxide glasses and dense films.", "g_per_cm3": 2.86}, "thermal_conductivity": {"method": "Calculated by the harmonic theory of Allen and Feldman, in r²SCAN+rVV10 without spin, by our plane-wave PAW DFT code. That relaxed the cell's atoms again at its volume, to 0.003 eV/Å, and found its force constants by perturbation theory, at 500 eV and Γ. They were interpolated to 4×4×4 wavevectors, with the long-ranged forces of the Born charges. A mode's diffusivity sums its couplings to the others by the heat flux, and we gave that sum's delta function a Gaussian's standard deviation of 1.5 meV, which is four spacings of the lower half of the modes. The modes have Bose–Einstein statistics, and the structure is frozen at every temperature. Anharmonicity, the long free paths of sound waves, any electrons' heat and a film's interfaces are left out.", "known_error": "It usually reads low, and it failed its check on films. For about 55 bulk oxide glasses at room temperature, it gave a median 0.8 of the measured value, and 0.65 to 1.1 for eight in ten. About a quarter of those were measured as diffusivities, which we multiplied by our own heat capacities. For 19 oxide and nitride films the median was 0.8 too, but that range was 0.5 to 1.6, and it predicted the changes between one laboratory's films no better than assuming none. In–Zn and In–Ga–Zn oxides read 0.45 to 0.75, and no oxide of Hf or Zr could be checked. Other temperatures are nearly unchecked, and the cold values can be much lower still, as Si₃N₄'s was at 100 K.", "at_300_k_w_per_m_k": 0.791, "along_x_y_and_z_at_300_k_w_per_m_k": [0.82, 0.8, 0.754], "by_temperature_w_per_m_k": {"100 K": 0.358, "150 K": 0.518, "200 K": 0.636, "250 K": 0.724, "300 K": 0.791, "400 K": 0.884, "500 K": 0.942, "600 K": 0.98}}, "dielectric_response": {"method": "Perturbation theory in r²SCAN+rVV10 by our DFT code, on a shifted 2×2×2 mesh, with the ions' part from the harmonic modes at Γ. One soft mode can dominate that part in a cell.", "known_error": "These weren't themselves checked against measurements. In 356 oxide cells both constants were a median 2% above those of a method in VASP, whose static constant erred by about 25% against measured oxides. That one was 1.6 to 1.8 times too high for five of nine films with much La or Zr, and only 0.4 to 0.6 of the four highest measured constants, those of Nb₂O₅, SrTa₂O₆, LaLuO₃ and a bismuth borate.", "electronic_dielectric_constant": 2.67, "static_dielectric_constant": 6.08, "mean_born_charges_e": {"B": 2.0, "Ba": 2.64, "La": 3.77, "N": -2.1, "O": -1.76, "Si": 3.2}}, "run_times": ["r²SCAN+rVV10 relaxation, perturbation theory with a field and Allen–Feldman sums in our DFT code (100 atoms): 404 s on 16 vCPUs (AMD EPYC)."]}